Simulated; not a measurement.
{"formula": "Mn5Al", "space_group": "Cmmm", "property": "optical response and colour of a metal", "method": {"name": "r²SCAN", "program": "dft", "known_error": "In our tests on 21 metals, its reflectance near 633 nm missed the measured one by 4 percentage points in the median, but by 19 to 28 in copper, TiN and AuAl₂, and in an earlier test by 38 in VN."}, "notes": ["The spectrum is that of independent particles, without local fields or spin–orbit coupling. The free electrons' damping isn't calculated, but taken as 0.1 eV. The transitions between bands are smeared by 0.1 eV, and their lifetimes, which would smooth peaks and dips, are left out.", "A reflectance is a flat surface's at normal incidence, and the colour is that of its mirror reflection in daylight. They and ε are means over polarisations. The film is free-standing and has that mean ε, and the sunlight is AM1.5G. The sphere is far smaller than the wavelength, and a value for a range is a mean over photon energy.", "These are the figures of the magnetic order that is given, and can change much with that order. The plasma energy and colour can be far off if the moments are false. Its magnetic order, with its orbitals, has less symmetry than the structure, and so adds to any difference between polarisations. Domains, or warmth, would average that part out.", "The lowest plasmon is taken as the first energy at which ε₁ rises through zero with an ε₂ under 2, or under 5 if that zero is sharp. The strongest peak of energy loss can lie far higher. Over 8 eV ε₁ often grazes zero, so the plasmon can be many eV wide, and another zero could have counted. Its energy hasn't been tested against measurement.", "The remaining notes are on the crystal's structure and ground state.", "A non-collinear magnetic order, of which none was calculated, may be lower.", "r²SCAN can give a metal moments that are too large, or that the real one lacks, and can choose the wrong order.", "r²SCAN's large moments on Mn made several metals' volumes over 5% too large in our tests."], "caution": "The crystal's structure or ground state is in some doubt; see the notes after the results.", "structure": {"cell": {"a": 3.87, "b": 11.063, "c": 3.867}, "sites": [["Mn", "2a", 0, 0, 0], ["Mn", "4i", 0, 0.334, 0], ["Mn", "4j", 0, 0.1692, 0.5], ["Al", "2c", 0.5, 0, 0.5]], "relaxed_in": "r²SCAN", "starting_structure": "a calculated one from the Alexandria database"}, "values": {"unscreened_plasma_energy_of_free_electrons_eV": 3.72, "least_unscreened_plasma_energy_over_polarisations_eV": 3.51, "polarisation_of_plasmon_and_onset": "none, as they are those of the mean ε", "lowest_plasmon_eV": 16.38, "interband_onset_eV": null, "reflectance_percent": {"450 nm": 49, "550 nm": 51, "633 nm": 54, "650 nm": 54}, "permittivity_at_633_nm": {"ε1": -0.43, "ε2": 20}, "interband_ε2": {"0.5 eV": 61, "0.75 eV": 40, "1 eV": 35, "1.25 eV": 33, "1.5 eV": 23, "2 eV": 19, "3 eV": 14, "5 eV": 8.0}, "plasmonic_quality_−ε1/ε2_at_633_nm": 0.02, "colour_CIELAB": {"L*": 77, "a*": 1, "b*": 3, "C*": 3}, "sunlight_absorbed_by_an_opaque_piece_percent": 43, "daylight_through_a_10_nm_film_percent": 25, "width_of_hyperbolic_range_eV": 0.0, "absorption_of_a_small_sphere_in_water_um2_per_um3": {"400 to 700 nm": 16, "700 to 1350 nm": 5.3}, "mean_interband_ε2_from_800_to_2500_nm": 37}, "ground_state": {"method": "r²SCAN", "program": "dft", "energy_above_hull_meV_per_atom": 24, "magnetic_order": "ferrimagnetic", "kind_of_order_is_decided_in_this_method": false}, "notes_on_the_results": {"notes": ["The free electrons' plasma energy is 3.72 eV (3.8 along a, 3.8 along b and 3.5 along c). With the transitions between bands, the lowest plasmon lies at 16.38 eV, where the mean ε₁ rises through zero and ε₂, with the free electrons' part, is 0.89.", "The mean ε₂ of the transitions between bands is already over 1 at 0.3 eV, the lowest energy that is looked at, so no onset is given. A clear window, in which it stays under 1 just above the plasmon, is looked for only where the plasmon lies under 5 eV.", "At 633 nm, by axis, ε is 0.56 + 21i along a, −2.1 + 18i along b and 0.26 + 21i along c.", "The absorption of a small sphere of it in water has no strong, clear peak between 0.5 and 5 eV, but rises to 66 μm² per μm³ by 5 eV. The sphere's plasmon needs ε₁ near −3.5 and a small ε₂.", "From 2.66 eV to 3.79 eV, ε₁ is negative for one polarisation and positive for another, and that is the widest of several such stretches. But to count as hyperbolic it has to be larger in size than ε₂ in both, and no such range is 0.05 eV wide. Within that stretch it comes nearest at 3.20 eV, where ε is −0.63 + 13i along a, 0.92 + 12i along b and −1.2 + 14i along c.", "The remaining notes are on the crystal's structure and ground state.", "The crystal's relaxation moved far from the starting structure.", "The magnetic order is undecided, since most of the net moment is that of Mn spins, alone or in chains or layers, on which the other spins' couplings largely cancel, and no order was obtained that differs only in that these alternate.", "In its magnetic order, a distortion shifts atoms by up to 0.08 Å, which is averaged out in the structure that is given."]}, "run_times": {"this_property": ["r²SCAN single point with independent-particle optics (6 atoms, 1,080 k-points, 540-point k-mesh for the optics, 93 bands, k·p interpolation between the k-points, spin-polarised): 2.4 min on 4 vCPUs (AMD EPYC)."]}}